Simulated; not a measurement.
{"material": "Ni(111) on LaScO₃(100) (orthorhombic perovskite structure)", "family": "metal films on oxides and halides", "design": {"metal": "Ni(111)", "substrate": "LaScO3(100)"}, "interface": "Ni(111) on LaScO₃(100) (orthorhombic perovskite structure)", "metal_structure": "fcc", "model": "A clean film on a clean face, at 0 K. It is strained to a common cell with at least six of its atoms to a layer, and never to a smaller one or a multiple of that, even where the two lattices match, so it usually meets the face at many different sites. The work of adhesion is the work to part them, or twice the metal's surface energy if that is less. The contact angle follows from it by the Young–Dupré equation.", "method": "r²SCAN+rVV10 with PAW at 450 eV, in the DFT code. The learned potential PET-MAD searched for the face's reconstruction and the film's placing, and DFT relaxed the lowest that it found, with the ceramic's lower half held and the film's outer layers rigid. There is no dipole correction. Each material's crystal and surface energy, and an insulator's band edges, were calculated once beforehand, and aren't among this design's timed runs.", "check_against_measurements": {"summary": "The work of adhesion was compared with published wetting, mostly read at second hand (Harding 1970, Ogino 1973, Li 1992, Gladkikh 2015, and others). Nearly all is of liquid drops, whose works were divided by 0.78, the median ratio of the liquids' measured tensions to the calculated surface energies. On 46 pairs, changes were 0.73 J/m² off, against 0.84 for predicting none, but changes of substrate alone were no better than predicting none, and Fe, Co and Ni on silica came out about 1 J/m² too low. So the least change is supported only for a change of metal. A single contact angle, fitted to all pairs, does better, at 0.60. Pairs that reacted in the laboratory were left out, though some are allowed here, such as Ti on MgO. The angle was not scored, and the height and the barrier are unchecked. Three pairs that were found later, on Y₂O₃ and BaTiO₃, were missed by 0.4 to 0.6 J/m², and leave those figures nearly as they are. Only 16 of the listed crystals were compared, so the rest are unchecked, as are films of Sb, Bi and compounds.", "properties": {"work of adhesion": {"bar": "missed, with an error in a change of 0.73 J/m² where at most 0.45 was allowed, and 73% of signs right where 80% were needed", "least_change_taken_as_resolved": "0.8 J/m²"}}, "failed": {"a work of adhesion's change between two substrates": "an error in a change of 0.68 J/m², against a bar of 0.45 and 0.60 for predicting no change"}}, "known_limit": "The work to part is the strained film's, while the metal's surface energy is the unstrained one. The contact angle, the cap on the work of adhesion and any interface energy therefore mix the two, and may be biased where the strain changes the film's area by over 5%, as it does in this cell. The size of that bias wasn't calculated.", "warnings": ["The pair was screened for reactions by a potential with no spin, which can miss this metal's."], "caution": "Some of these results are doubtful; see the notes after them.", "work_of_adhesion_J_per_m2": 1.54, "work_to_part_J_per_m2": 1.54, "work_to_part_before_sides_relax_J_per_m2": 1.98, "work_to_part_by_PET_MAD_J_per_m2": 1.25, "given_back_as_sides_relax_J_per_m2": {"film": 0.16, "ceramic": 0.28}, "contact_angle_degrees": 112, "metal_surface_energy_J_per_m2": 2.47, "ceramic_surface_energy_mean_of_both_faces_J_per_m2": 1.45, "first_layer_above_highest_ceramic_atom_angstrom": 1.68, "first_layer_to_nearest_ceramic_atom": {"Ni–O": {"least_angstrom": 1.88, "mean_angstrom": 2.73, "film_atoms": 28, "film_atoms_near_the_least": 9, "near_means_within_angstrom": 0.35}, "Ni–La": {"least_angstrom": 2.86, "mean_angstrom": 3.53, "film_atoms": 28, "film_atoms_near_the_least": 5, "near_means_within_angstrom": 0.35}, "Ni–Sc": {"least_angstrom": 2.83, "mean_angstrom": 3.53, "film_atoms": 28, "film_atoms_near_the_least": 9, "near_means_within_angstrom": 0.35}}, "in_the_top_angstrom_of_a_cell_of_the_bare_face": "4 O, 1 La and 2 Sc", "area_angstrom2": 137.2, "film_principal_strains": [-0.0096, -0.0494], "angle_as_laid_between_film_shortest_in_plane_bond_and_face_shortest_repeat_degrees": 0.0, "k_mesh": [3, 2, 1], "electron_barrier_with_HSE06_edges_eV": 2.74, "ceramic_HSE06_gap_on_its_mesh_eV": 5.86, "barrier_range_over_the_middle_atoms_eV": 0.34, "barrier_definition": "The bulk's HSE06 conduction edge, lined up on the electrostatic potential at the slab's middle atoms, less the slab's r²SCAN+rVV10 Fermi level. The range is the span of those atoms' line-ups. That span is between single sites of a thin, relaxed slab, and isn't the mean's error. In 173 test designs the innermost atoms alone moved the mean by at most about 0.25 eV.", "bulk_HSE06_and_r2SCAN_edges_seconds_on_16_CPUs": 309, "crystals": ["LaScO₃ is indexed in Pnma, with a = 5.776 Å, b = 8.071 Å, c = 5.665 Å, as DFT relaxed it. It started from the Crystallography Open Database's entry 1532823, which PET-MAD relaxed first."], "structure_relaxed_by_PET_MAD": {"cell_angstrom": [[-8.071, 0.0, 0.0], [0.0, -16.994, 0.0], [0.0, 0.0, 29.389]], "elements": ["O", "O", "O", "O", "O", "O", "La", "La", "La", "O", "O", "O", "Sc", "Sc", "Sc", "Sc", "Sc", "Sc", "O", "O", "O", "La", "La", "La", "O", "O", "O", "O", "O", "O", "O", "O", "O", "O", "O", "O", "La", "La", "La", "O", "O", "O", "Sc", "Sc", "Sc", "Sc", "Sc", "Sc", "O", "O", "O", "La", "La", "La", "O", "O", "O", "O", "O", "O", "O", "O", "O", "O", "O", "O", "La", "La", "La", "O", "O", "O", "Sc", "Sc", "Sc", "Sc", "Sc", "Sc", "O", "O", "O", "La", "La", "La", "O", "O", "O", "O", "O", "O", "O", "O", "O", "O", "O", "O", "La", "La", "La", "O", "O", "O", "Sc", "Sc", "Sc", "Sc", "Sc", "Sc", "O", "O", "O", "La", "La", "La", "O", "O", "O", "O", "O", "O", "Ni", "Ni", "Ni", "Ni", "Ni", "Ni", "Ni", "Ni", "Ni", "Ni", "Ni", "Ni", "Ni", "Ni", "Ni", "Ni", "Ni", "Ni", "Ni", "Ni", "Ni", "Ni", "Ni", "Ni", "Ni", "Ni", "Ni", "Ni", "Ni", "Ni", "Ni", "Ni", "Ni", "Ni", "Ni", "Ni", "Ni", "Ni", "Ni", "Ni", "Ni", "Ni", "Ni", "Ni", "Ni", "Ni", "Ni", "Ni", "Ni", "Ni", "Ni", "Ni", "Ni", "Ni", "Ni", "Ni", "Ni", "Ni", "Ni", "Ni", "Ni", "Ni", "Ni", "Ni", "Ni", "Ni", "Ni", "Ni", "Ni", "Ni", "Ni", "Ni", "Ni", "Ni", "Ni", "Ni", "Ni", "Ni", "Ni", "Ni", "Ni", "Ni", "Ni", "Ni", "Ni", "Ni", "Ni", "Ni", "Ni", "Ni", "Ni", "Ni", "Ni", "Ni", "Ni", "Ni", "Ni", "Ni", "Ni", "Ni", "Ni", "Ni", "Ni", "Ni", "Ni", "Ni", "Ni", "Ni", "Ni", "Ni", "Ni", "Ni"], "positions_angstrom": [[-4.155, -10.438, 5.501], [-4.155, -4.773, 5.501], [-4.155, -16.102, 5.501], [-7.952, -10.438, 5.5], [-7.952, -4.773, 5.5], [-7.952, -16.102, 5.5], [-2.018, -5.555, 6.211], [-2.018, -16.884, 6.211], [-2.018, -11.22, 6.211], [-6.054, -7.992, 6.114], [-6.054, -2.327, 6.114], [-6.054, -13.656, 6.114], [-7.97, -8.661, 6.434], [-7.97, -2.997, 6.434], [-7.97, -14.326, 6.434], [-4.138, -8.661, 6.433], [-4.138, -2.997, 6.433], [-4.138, -14.326, 6.433], [-2.018, -8.872, 6.499], [-2.018, -3.208, 6.499], [-2.018, -14.537, 6.499], [-6.055, -11.359, 6.536], [-6.055, -5.694, 6.536], [-6.055, -0.03, 6.536], [-3.653, -6.863, 7.526], [-3.653, -1.199, 7.526], [-3.653, -12.528, 7.526], [-0.382, -6.863, 7.526], [-0.382, -1.199, 7.526], [-0.382, -12.528, 7.526], [-4.447, -9.61, 8.154], [-4.447, -3.946, 8.154], [-4.447, -15.275, 8.154], [-7.659, -9.612, 8.153], [-7.659, -3.947, 8.153], [-7.659, -15.276, 8.153], [-2.019, -8.396, 8.971], [-2.019, -2.731, 8.971], [-2.019, -14.06, 8.971], [-6.054, -6.23, 9.076], [-6.054, -0.566, 9.076], [-6.054, -11.895, 9.076], [-8.049, -11.358, 9.234], [-8.049, -5.694, 9.234], [-8.049, -0.029, 9.234], [-4.059, -11.358, 9.233], [-4.059, -5.694, 9.233], [-4.059, -0.029, 9.233], [-2.018, -10.8, 9.326], [-2.018, -5.135, 9.326], [-2.018, -16.464, 9.326], [-6.054, -8.556, 9.602], [-6.054, -2.891, 9.602], [-6.054, -14.22, 9.602], [-3.618, -7.339, 10.446], [-3.618, -1.675, 10.446], [-3.618, -13.004, 10.446], [-0.418, -7.339, 10.446], [-0.418, -1.675, 10.446], [-0.418, -13.004, 10.446], [-4.442, -10.182, 10.967], [-4.448, -4.497, 10.988], [-4.418, -15.87, 10.993], [-7.663, -10.182, 10.968], [-7.656, -4.496, 10.988], [-7.688, -15.87, 10.994], [-2.018, -5.724, 11.907], [-2.019, -0.077, 11.839], [-2.018, -11.371, 11.89], [-6.054, -7.977, 12.015], [-6.053, -2.278, 12.082], [-6.054, -13.702, 12.03], [-0.018, -8.51, 12.151], [-0.024, -2.842, 12.176], [-0.032, -14.177, 12.169], [-4.019, -8.51, 12.15], [-4.013, -2.843, 12.176], [-4.005, -14.177, 12.169], [-2.019, -9.03, 12.325], [-2.019, -3.372, 12.333], [-2.019, -14.752, 12.358], [-6.054, -11.275, 12.405], [-6.055, -5.622, 12.415], [-6.054, -16.892, 12.42], [-3.681, -6.779, 13.288], [-3.574, -1.145, 13.396], [-3.655, -12.466, 13.275], [-0.355, -6.777, 13.287], [-0.462, -1.139, 13.388], [-0.382, -12.466, 13.275], [-4.423, -9.688, 13.846], [-4.366, -3.96, 13.928], [-4.364, -15.361, 13.925], [-7.687, -9.686, 13.846], [-7.738, -3.959, 13.925], [-7.743, -15.361, 13.925], [-2.021, -8.524, 14.792], [-2.016, -2.862, 14.818], [-2.02, -14.166, 14.833], [-6.054, -6.057, 14.78], [-6.054, -0.436, 14.794], [-6.056, -11.762, 14.783], [-0.052, -11.375, 15.017], [-0.052, -5.718, 15.062], [-0.028, -0.052, 15.073], [-3.986, -11.378, 15.017], [-3.983, -5.718, 15.059], [-4.009, -0.048, 15.074], [-2.019, -10.858, 14.988], [-2.018, -5.182, 14.989], [-2.021, -16.51, 15.483], [-6.055, -8.439, 15.135], [-6.052, -2.785, 15.147], [-6.058, -14.095, 15.238], [-3.876, -7.591, 15.897], [-3.873, -1.863, 16.173], [-3.867, -13.215, 15.901], [-0.162, -7.595, 15.89], [-0.138, -1.888, 16.129], [-0.173, -13.211, 15.898], [-14.157, -18.956, 17.993], [-10.119, -18.959, 17.945], [-8.115, -20.17, 17.587], [-14.165, -21.379, 17.8], [-12.142, -20.17, 17.606], [-10.127, -21.389, 17.827], [-8.094, -22.553, 17.907], [-14.153, -23.765, 17.907], [-12.142, -22.554, 17.905], [-10.117, -23.769, 17.905], [-8.109, -24.985, 17.686], [-14.156, -26.235, 17.886], [-12.126, -24.986, 17.688], [-10.12, -26.236, 17.913], [-8.09, -27.413, 17.825], [-14.158, -28.63, 17.821], [-12.14, -27.413, 17.819], [-10.124, -28.614, 17.868], [-8.11, -29.87, 17.705], [-14.154, -31.097, 17.991], [-12.127, -29.872, 17.705], [-10.117, -31.091, 17.955], [-8.09, -32.304, 17.81], [-14.169, -16.502, 17.782], [-12.149, -32.315, 17.814], [-10.116, -16.471, 17.452], [-8.106, -17.753, 17.752], [-12.15, -17.743, 17.763], [-14.785, -17.711, 19.881], [-10.731, -17.701, 19.835], [-8.715, -18.94, 19.859], [-14.788, -20.165, 19.874], [-12.741, -18.939, 19.879], [-10.746, -20.157, 19.867], [-8.72, -21.335, 19.829], [-14.764, -22.568, 19.9], [-12.754, -21.33, 19.821], [-10.732, -22.571, 19.898], [-8.713, -23.797, 19.872], [-14.779, -25.004, 19.86], [-12.75, -23.8, 19.873], [-10.74, -25.004, 19.873], [-8.706, -26.208, 19.848], [-14.763, -27.44, 19.884], [-12.744, -26.204, 19.84], [-10.736, -27.437, 19.895], [-8.709, -28.656, 19.833], [-14.775, -29.849, 19.874], [-12.745, -28.665, 19.816], [-10.734, -29.858, 19.878], [-8.703, -31.077, 19.867], [-14.773, -32.314, 19.896], [-12.729, -31.079, 19.879], [-10.729, -32.323, 19.842], [-8.729, -16.515, 19.788], [-12.753, -16.529, 19.811], [-7.321, -16.511, 21.888], [-11.357, -16.511, 21.888], [-9.339, -17.724, 21.888], [-7.321, -18.938, 21.888], [-13.374, -17.724, 21.888], [-11.357, -18.938, 21.888], [-9.339, -20.152, 21.888], [-7.321, -21.366, 21.888], [-13.374, -20.152, 21.888], [-11.357, -21.366, 21.888], [-9.339, -22.58, 21.888], [-7.321, -23.794, 21.888], [-13.374, -22.58, 21.888], [-11.357, -23.794, 21.888], [-9.339, -25.007, 21.888], [-7.321, -26.221, 21.888], [-13.374, -25.007, 21.888], [-11.357, -26.221, 21.888], [-9.339, -27.435, 21.888], [-7.321, -28.649, 21.888], [-13.374, -27.435, 21.888], [-11.357, -28.649, 21.888], [-9.339, -29.863, 21.888], [-7.321, -31.077, 21.888], [-13.374, -29.863, 21.888], [-11.357, -31.077, 21.888], [-9.339, -32.29, 21.888], [-13.374, -32.29, 21.888], [-14.047, -18.938, 23.889], [-10.011, -18.938, 23.889], [-7.994, -20.152, 23.889], [-14.047, -21.366, 23.889], [-12.029, -20.152, 23.889], [-10.011, -21.366, 23.889], [-7.994, -22.58, 23.889], [-14.047, -23.794, 23.889], [-12.029, -22.58, 23.889], [-10.011, -23.794, 23.889], [-7.994, -25.007, 23.889], [-14.047, -26.221, 23.889], [-12.029, -25.007, 23.889], [-10.011, -26.221, 23.889], [-7.994, -27.435, 23.889], [-14.047, -28.649, 23.889], [-12.029, -27.435, 23.889], [-10.011, -28.649, 23.889], [-7.994, -29.863, 23.889], [-14.047, -31.077, 23.889], [-12.029, -29.863, 23.889], [-10.011, -31.077, 23.889], [-7.994, -32.29, 23.889], [-14.047, -16.511, 23.889], [-12.029, -32.29, 23.889], [-10.011, -16.511, 23.889], [-7.994, -17.724, 23.889], [-12.029, -17.724, 23.889]]}, "structure_relaxed_by_DFT": {"cell_angstrom": [[-8.071, 0.0, 0.0], [0.0, -16.994, 0.0], [0.0, 0.0, 29.389]], "elements": ["O", "O", "O", "O", "O", "O", "La", "La", "La", "O", "O", "O", "Sc", "Sc", "Sc", "Sc", "Sc", "Sc", "O", "O", "O", "La", "La", "La", "O", "O", "O", "O", "O", "O", "O", "O", "O", "O", "O", "O", "La", "La", "La", "O", "O", "O", "Sc", "Sc", "Sc", "Sc", "Sc", "Sc", "O", "O", "O", "La", "La", "La", "O", "O", "O", "O", "O", "O", "O", "O", "O", "O", "O", "O", "La", "La", "La", "O", "O", "O", "Sc", "Sc", "Sc", "Sc", "Sc", "Sc", "O", "O", "O", "La", "La", "La", "O", "O", "O", "O", "O", "O", "O", "O", "O", "O", "O", "O", "La", "La", "La", "O", "O", "O", "Sc", "Sc", "Sc", "Sc", "Sc", "Sc", "O", "O", "O", "La", "La", "La", "O", "O", "O", "O", "O", "O", "Ni", "Ni", "Ni", "Ni", "Ni", "Ni", "Ni", "Ni", "Ni", "Ni", "Ni", "Ni", "Ni", "Ni", "Ni", "Ni", "Ni", "Ni", "Ni", "Ni", "Ni", "Ni", "Ni", "Ni", "Ni", "Ni", "Ni", "Ni", "Ni", "Ni", "Ni", "Ni", "Ni", "Ni", "Ni", "Ni", "Ni", "Ni", "Ni", "Ni", "Ni", "Ni", "Ni", "Ni", "Ni", "Ni", "Ni", "Ni", "Ni", "Ni", "Ni", "Ni", "Ni", "Ni", "Ni", "Ni", "Ni", "Ni", "Ni", "Ni", "Ni", "Ni", "Ni", "Ni", "Ni", "Ni", "Ni", "Ni", "Ni", "Ni", "Ni", "Ni", "Ni", "Ni", "Ni", "Ni", "Ni", "Ni", "Ni", "Ni", "Ni", "Ni", "Ni", "Ni", "Ni", "Ni", "Ni", "Ni", "Ni", "Ni", "Ni", "Ni", "Ni", "Ni", "Ni", "Ni", "Ni", "Ni", "Ni", "Ni", "Ni", "Ni", "Ni", "Ni", "Ni", "Ni", "Ni", "Ni", "Ni", "Ni", "Ni", "Ni"], "positions_angstrom": [[-4.155, -10.438, 5.501], [-4.155, -4.773, 5.501], [-4.155, -16.102, 5.501], [-7.952, -10.438, 5.5], [-7.952, -4.773, 5.5], [-7.952, -16.102, 5.5], [-2.018, -5.555, 6.211], [-2.018, -16.884, 6.211], [-2.018, -11.22, 6.211], [-6.054, -7.992, 6.114], [-6.054, -2.327, 6.114], [-6.054, -13.656, 6.114], [-7.97, -8.661, 6.434], [-7.97, -2.997, 6.434], [-7.97, -14.326, 6.434], [-4.138, -8.661, 6.433], [-4.138, -2.997, 6.433], [-4.138, -14.326, 6.433], [-2.018, -8.872, 6.499], [-2.018, -3.208, 6.499], [-2.018, -14.537, 6.499], [-6.055, -11.359, 6.536], [-6.055, -5.694, 6.536], [-6.055, -0.03, 6.536], [-3.653, -6.863, 7.526], [-3.653, -1.199, 7.526], [-3.653, -12.528, 7.526], [-0.382, -6.863, 7.526], [-0.382, -1.199, 7.526], [-0.382, -12.528, 7.526], [-4.447, -9.61, 8.154], [-4.447, -3.946, 8.154], [-4.447, -15.275, 8.154], [-7.659, -9.612, 8.153], [-7.659, -3.947, 8.153], [-7.659, -15.276, 8.153], [-2.019, -8.396, 8.971], [-2.019, -2.731, 8.971], [-2.019, -14.06, 8.971], [-6.054, -6.23, 9.076], [-6.054, -0.566, 9.076], [-6.054, -11.895, 9.076], [-8.049, -11.358, 9.234], [-8.049, -5.694, 9.234], [-8.049, -0.029, 9.234], [-4.059, -11.358, 9.233], [-4.059, -5.694, 9.233], [-4.059, -0.029, 9.233], [-2.018, -10.8, 9.326], [-2.018, -5.135, 9.326], [-2.018, -16.464, 9.326], [-6.054, -8.556, 9.602], [-6.054, -2.891, 9.602], [-6.054, -14.22, 9.602], [-3.618, -7.339, 10.446], [-3.618, -1.675, 10.446], [-3.618, -13.004, 10.446], [-0.418, -7.339, 10.446], [-0.418, -1.675, 10.446], [-0.418, -13.004, 10.446], [-4.439, -10.187, 10.965], [-4.446, -4.501, 10.984], [-4.419, -15.872, 10.983], [-7.669, -10.186, 10.964], [-7.661, -4.5, 10.982], [-7.688, -15.871, 10.982], [-2.018, -5.732, 11.91], [-2.019, -0.079, 11.832], [-2.019, -11.376, 11.905], [-6.054, -8.003, 12.03], [-6.052, -2.292, 12.073], [-6.054, -13.717, 12.052], [-0.02, -8.519, 12.144], [-0.019, -2.848, 12.165], [-0.034, -14.187, 12.155], [-4.018, -8.52, 12.143], [-4.015, -2.85, 12.166], [-4.003, -14.187, 12.155], [-2.019, -9.023, 12.306], [-2.017, -3.368, 12.301], [-2.018, -14.747, 12.336], [-6.055, -11.29, 12.387], [-6.055, -5.641, 12.391], [-6.054, -16.908, 12.407], [-3.71, -6.786, 13.255], [-3.579, -1.161, 13.375], [-3.673, -12.486, 13.266], [-0.325, -6.783, 13.252], [-0.455, -1.154, 13.362], [-0.365, -12.486, 13.265], [-4.406, -9.686, 13.848], [-4.364, -3.943, 13.931], [-4.363, -15.376, 13.902], [-7.703, -9.688, 13.847], [-7.739, -3.942, 13.93], [-7.74, -15.376, 13.899], [-2.021, -8.565, 14.786], [-2.015, -2.873, 14.779], [-2.022, -14.153, 14.811], [-6.054, -6.047, 14.759], [-6.05, -0.458, 14.783], [-6.056, -11.763, 14.757], [-0.046, -11.393, 15.0], [-0.06, -5.734, 15.015], [-0.037, -0.065, 15.034], [-3.994, -11.392, 15.001], [-3.976, -5.734, 15.015], [-3.998, -0.065, 15.04], [-2.02, -10.913, 14.917], [-2.018, -5.203, 14.882], [-2.018, -16.519, 15.408], [-6.054, -8.422, 15.089], [-6.051, -2.793, 15.145], [-6.053, -14.087, 15.155], [-3.871, -7.592, 15.856], [-3.823, -1.849, 16.17], [-3.888, -13.227, 15.876], [-0.169, -7.594, 15.846], [-0.175, -1.864, 16.119], [-0.156, -13.232, 15.873], [-14.162, -18.929, 18.033], [-10.127, -18.922, 17.966], [-8.11, -20.145, 17.639], [-14.151, -21.358, 17.899], [-12.14, -20.152, 17.666], [-10.11, -21.37, 17.899], [-8.079, -22.536, 17.918], [-14.149, -23.759, 17.961], [-12.136, -22.535, 17.917], [-10.112, -23.756, 17.955], [-8.102, -24.967, 17.684], [-14.145, -26.214, 17.953], [-12.113, -24.967, 17.694], [-10.108, -26.22, 17.963], [-8.076, -27.404, 17.866], [-14.144, -28.616, 17.893], [-12.127, -27.402, 17.864], [-10.108, -28.608, 17.913], [-8.096, -29.862, 17.715], [-14.148, -31.084, 18.011], [-12.116, -29.864, 17.722], [-10.111, -31.078, 17.99], [-8.084, -32.298, 17.874], [-14.154, -16.489, 17.881], [-12.135, -32.301, 17.883], [-10.106, -16.448, 17.445], [-8.101, -17.739, 17.776], [-12.143, -17.722, 17.799], [-14.774, -17.7, 19.934], [-10.725, -17.693, 19.882], [-8.715, -18.924, 19.886], [-14.779, -20.143, 19.929], [-12.74, -18.928, 19.915], [-10.736, -20.134, 19.912], [-8.713, -21.329, 19.867], [-14.767, -22.56, 19.953], [-12.746, -21.323, 19.874], [-10.737, -22.562, 19.942], [-8.708, -23.778, 19.894], [-14.77, -24.988, 19.903], [-12.746, -23.781, 19.902], [-10.732, -24.989, 19.914], [-8.704, -26.195, 19.884], [-14.768, -27.425, 19.94], [-12.741, -26.192, 19.886], [-10.74, -27.422, 19.938], [-8.708, -28.639, 19.867], [-14.768, -29.837, 19.904], [-12.743, -28.645, 19.862], [-10.728, -29.843, 19.913], [-8.704, -31.062, 19.903], [-14.77, -32.287, 19.952], [-12.733, -31.06, 19.917], [-10.729, -32.301, 19.889], [-8.718, -16.502, 19.812], [-12.747, -16.514, 19.862], [-7.329, -16.496, 21.941], [-11.365, -16.496, 21.941], [-9.347, -17.71, 21.941], [-7.329, -18.924, 21.941], [-13.383, -17.71, 21.941], [-11.365, -18.924, 21.941], [-9.347, -20.138, 21.941], [-7.329, -21.352, 21.941], [-13.383, -20.138, 21.941], [-11.365, -21.352, 21.941], [-9.347, -22.566, 21.941], [-7.329, -23.779, 21.941], [-13.383, -22.566, 21.941], [-11.365, -23.779, 21.941], [-9.347, -24.993, 21.941], [-7.329, -26.207, 21.941], [-13.383, -24.993, 21.941], [-11.365, -26.207, 21.941], [-9.347, -27.421, 21.941], [-7.329, -28.635, 21.941], [-13.383, -27.421, 21.941], [-11.365, -28.635, 21.941], [-9.347, -29.849, 21.941], [-7.329, -31.062, 21.941], [-13.383, -29.849, 21.941], [-11.365, -31.062, 21.941], [-9.347, -32.276, 21.941], [-13.383, -32.276, 21.941], [-14.055, -18.924, 23.942], [-10.02, -18.924, 23.942], [-8.002, -20.138, 23.942], [-14.055, -21.352, 23.942], [-12.038, -20.138, 23.942], [-10.02, -21.352, 23.942], [-8.002, -22.566, 23.942], [-14.055, -23.779, 23.942], [-12.038, -22.566, 23.942], [-10.02, -23.779, 23.942], [-8.002, -24.993, 23.942], [-14.055, -26.207, 23.942], [-12.038, -24.993, 23.942], [-10.02, -26.207, 23.942], [-8.002, -27.421, 23.942], [-14.055, -28.635, 23.942], [-12.038, -27.421, 23.942], [-10.02, -28.635, 23.942], [-8.002, -29.849, 23.942], [-14.055, -31.062, 23.942], [-12.038, -29.849, 23.942], [-10.02, -31.062, 23.942], [-8.002, -32.276, 23.942], [-14.055, -16.496, 23.942], [-12.038, -32.276, 23.942], [-10.02, -16.496, 23.942], [-8.002, -17.71, 23.942], [-12.038, -17.71, 23.942]]}, "notes_on_the_results": {"warnings": ["The ceramic's top, from which the height is taken, is at its highest O, and 0.25 Å above the bare face's. Of the atoms in its outer 1 Å, 3 of 9 O have risen by 0.10 to 0.25 Å, 2 of 9 O have sunk by 0.39 to 0.41 Å and 1 of 3 La has sunk by 0.12 Å. The rest have kept their heights within 0.1 Å."]}, "run_times": ["search of a film's placings with PET-MAD (232 atoms): 360 s on 16 vCPUs (AMD EPYC).", "r²SCAN+rVV10 relaxation of a slab, 3 runs (112 to 232 atoms): 100 to 1,490 s each on 60 vCPUs (Intel Xeon).", "r²SCAN+rVV10 relaxation of a slab, 2 runs (120 atoms): 98 to 542 s each on 16 vCPUs (AMD EPYC).", "r²SCAN+rVV10 levels of a slab (232 atoms): 381 s on 60 vCPUs (AMD EPYC)."]}